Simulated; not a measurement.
{"formula": "Ti2Fe2IrPtAl2", "space_group": "P-4m2", "property": "orbital make-up of the electronic states", "method": {"name": "r²SCAN, with Löwdin's projections of the states", "program": "our DFT code", "known_error": "In our tests on 61 crystals, our DFT code and VASP agreed within 0.05 eV on a centre and 1 point on a share nine times in ten, but another choice of orbitals often changes a share by 10 to 60% of itself, and typically moves a centre by 0.1 eV, or by 0.3 for an early metal's d and 0.7 for a metal's p."}, "notes": ["Our DFT code projects the states on free atoms' orbitals, made orthogonal by Löwdin's method, and our own script averages over energy, so counts and shares are approximate.", "A shell's centre is the mean energy of the middle 80% of its filled states, over all its element's atoms, and its marks are the means around their 10% and 90% points. Its count includes its share of the bonds, so a formally empty shell has one too.", "Energies are from the Fermi level, and states are counted down to −12 eV, or −17 for Ti 3d and Al 3p. A shell may have gaps between its marks, so its centre is a mean and needn't be a level. Weight in a distant band can pull a mark far out, and the centre too.", "Densities of states are of both spins, and are converged to about 5%, except beside narrow peaks and in dips. Those at the Fermi level are averaged over about 0.1 eV, so beside a steep edge they take in its tail.", "The rest of the states lies in shells that aren't named, such as most elements' outer s, or in no orbital, as between the atoms. Most metals' empty p shells aren't projected on, so their neighbours' counts and shares take in part of that weight.", "These states are calculated without spin–orbit coupling, which would split Ir 5d and Pt 5d.", "The remaining notes are on the crystal's structure and ground state.", "r²SCAN puts the magnetic metals Cr, Fe and Co too low in energy beside many of their compounds, so one that has been made can seem unstable, most of all where that element is among its competing phases.", "r²SCAN can give a metal moments that are too large, or that the real one lacks, and can choose the wrong order."], "caution": "The crystal's structure or ground state is in some doubt; see the notes after the results.", "structure": {"cell": {"a": 4.228, "c": 6.066}, "sites": [["Ti", "2g", 0, 0.5, 0.2462], ["Fe", "1a", 0, 0, 0], ["Fe", "1c", 0.5, 0.5, 0.5], ["Ir", "1b", 0.5, 0.5, 0], ["Pt", "1d", 0, 0, 0.5], ["Al", "2g", 0, 0.5, 0.7513]], "relaxed_in": "r²SCAN", "starting_structure": "a calculated one from the Open Quantum Materials Database"}, "values": {"filled_shells": {"Ti 3d": {"electrons_per_atom": 2.9, "centre_eV": -2.64, "lower_mark_eV": -5.6, "upper_mark_eV": -0.7}, "Fe 3d": {"electrons_per_atom": 7.0, "centre_eV": -1.58, "lower_mark_eV": -3.6, "upper_mark_eV": -0.6}, "Ir 5d": {"electrons_per_atom": 8.0, "centre_eV": -3.77, "lower_mark_eV": -5.3, "upper_mark_eV": -1.8}, "Pt 5d": {"electrons_per_atom": 8.9, "centre_eV": -4.71, "lower_mark_eV": -6.0, "upper_mark_eV": -2.7}, "Al 3p": {"electrons_per_atom": 2.5, "centre_eV": -3.81, "lower_mark_eV": -6.6, "upper_mark_eV": -1.1}}, "states_at_the_fermi_level_per_eV_per_atom": 0.23, "mean_states_per_eV_per_atom_in_ranges_from_the_fermi_level": {"−1.5 to 0 eV": 0.92, "−0.3 to 0 eV": 0.28, "0 to 0.3 eV": 0.22, "0 to 1.5 eV": 0.48}, "shares_at_the_fermi_level_percent": {"Fe 3d": 42, "Ti 3d": 23, "Al 3p": 11, "Ir 5d": 7, "Pt 5d": 6, "the rest": 10}, "states_at_the_fermi_level_per_eV_per_atom_of_its_element": {"Ti 3d": 0.21, "Fe 3d": 0.38, "Ir 5d": 0.13, "Pt 5d": 0.11, "Al 3p": 0.1}}, "ground_state": {"method": "r²SCAN", "program": "our DFT code", "energy_above_hull_meV_per_atom": 1, "magnetic_order": "antiferromagnetic"}, "notes_on_the_results": {"notes": ["Within 1.5 eV of the Fermi level the density of states, per eV and atom and averaged over about 0.1 eV, is highest (1.40) at −0.80 eV. It stays above half of that from −2.58 to −0.43 eV, which reaches beyond those 1.5 eV. Within 1.5 eV of the Fermi level it is lowest (0.21) at +0.10 eV.", "The remaining notes are on the crystal's structure and ground state.", "In its magnetic order, a distortion shifts atoms by up to 0.01 Å, which is averaged out in the structure that is given."]}, "run_times": {"this_property": ["Our DFT code, r²SCAN single point with density of states (32 atoms, 150 k-points, 704-point k-mesh for the density of states, spin-polarised): 7.8 min on 16 vCPUs (AMD EPYC)."]}}